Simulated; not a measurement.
{"formula": "LiCa2InGe2", "space_group": "Pnma", "property": "surface energy and band edges", "of": {"face": "(0 0 1)", "termination": "LiCaGe, with In at 1.50 Å beneath it as cut"}, "method": {"name": "r²SCAN on a slab, with HSE06 for the band edges that are marked so", "program": "dft", "known_error": "In our tests on ten faces, ionisation energies were on average 0.4 eV off in HSE06 and 0.8 in r²SCAN, and up to 1.1 and 1.7 too low (MgO), and seven faces' affinities 0.3 and 0.4 eV off on average, and up to 0.9 and 1.2; the surface energy is untested."}, "notes": ["The slab is bare and stoichiometric. A learned potential (PET-OMat) chose its cut and starting positions, from which r²SCAN relaxed it, with its middle held. A reconstruction may have been missed."], "caution": "Some of these results are doubtful; see the notes after them.", "structure": {"cell": {"a": 7.234, "b": 4.423, "c": 16.834}, "sites": [["Li", "4c", 0.0132, 0.25, 0.0671], ["Ca", "4c", 0.0094, 0.25, 0.7797], ["Ca", "4c", 0.1571, 0.25, 0.5625], ["In", "4c", 0.1587, 0.25, 0.3464], ["Ge", "4c", 0.2289, 0.25, 0.9363], ["Ge", "4c", 0.2765, 0.25, 0.1861]], "relaxed_in": "r²SCAN", "starting_structure": "a measured one from the Crystallography Open Database", "slab": {"atoms": 48, "thickness_A": 33.7, "surface_cell": {"a": 4.42, "b": 7.23, "gamma": 90.0}}}, "values": {"surface_energy_J_per_m2": 0.81, "ionisation_energy_eV": 2.91, "electron_affinity_eV": 2.72, "ionisation_energy_hse06_eV": 3.0, "electron_affinity_hse06_eV": 2.68, "gap_at_face_eV": 0.2, "tensile_surface_stress_averaged_over_directions_N_per_m": 0.0, "outer_atoms_move_out_from_slab_middle_A": {"Li": 0.05, "Ge": 0.01, "Ca": -0.12}}, "ground_state": {"method": "r²SCAN", "program": "dft", "energy_above_hull_meV_per_atom": 0, "magnetic_order": "none"}, "notes_on_the_results": {"notes": ["HSE06 was run on a mesh that is coarse for a slab with no gap, so its band edges are less sure.", "The cut breaks 12.5 Ca–Ge (3.18 Å) and 6.3 Li–Ge (2.70 Å) bonds per nm², besides 6.3 Ca–Ca (3.81 Å), 6.3 Ca–In (3.64 Å), 6.3 Li–Ca (3.38 Å) and 6.3 Li–Li (3.17 Å) contacts, for the two new faces together.", "The remaining notes are on the crystal's structure and ground state.", "In r²SCAN, a gap as narrow as this crystal's is often half the real one, or less."]}, "run_times": {"this_property": ["The learned potential PET-OMat, first guess at the structure, which DFT may not use (24 atoms): 7 s on 4 vCPUs (Intel Xeon).", "The learned potential PET-OMat, screening and relaxations of candidate slabs, 3 runs (at most 128 atoms): from 61 s (1 face) to 6.5 min (15 faces) on 16 vCPUs, summing to 9.1 min.", "r²SCAN relaxation in a fixed cell, 15 runs (cell with vacuum): from 16 s (24 atoms, 45 k-points, 2 steps) to 2.8 min (72 atoms, 27 k-points, 4 steps) on 16 vCPUs, summing to 16 min.", "r²SCAN single point, 17 runs: from 17 s (48 atoms, 10 k-points, cell with vacuum) to 2.1 min (72 atoms, 52 k-points, cell with vacuum) on 16 vCPUs, summing to 17 min.", "r²SCAN single point (24 atoms, 15 k-points, cell with vacuum): 14 s on 4 vCPUs (AMD EPYC).", "r²SCAN single point with band energies (48 atoms, 104 k-points, bands at 26 k-points, cell with vacuum): 93 s on 16 vCPUs (AMD EPYC).", "r²SCAN single point with band energies, 2 runs (24 atoms, bands at 1 k-point): 18 s (30 k-points) and 29 s (32 k-points) on 4 vCPUs.", "HSE06 single point with band energies (24 atoms, 30 k-points, bands at 3 k-points): 72 s on 32 vCPUs (Intel Xeon).", "HSE06 single point with band energies, 2 runs (24 atoms, 30 k-points, bands at 4 k-points): 51 to 57 s each on 32 vCPUs (AMD EPYC).", "HSE06 single point, 5 runs (cell with vacuum): from 44 s (24 atoms, 15 k-points) to 6.3 min (48 atoms, 10 k-points) on 16 vCPUs, summing to 18 min.", "Together these used 18 vCPU-hours.", "These runs were for 5 cuts of its faces together."]}}